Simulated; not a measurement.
{"formula": "FrAuPo", "space_group": "Pmma", "property": "orbital make-up of the electronic states", "method": {"name": "r²SCAN+rVV10, with Löwdin's projections of the states", "program": "our DFT code", "known_error": "In our tests on 61 crystals, our DFT code and VASP agreed within 0.05 eV on a centre and 1 point on a share nine times in ten, but another choice of orbitals often changes a share by 10 to 60% of itself, and typically moves a centre by 0.1 eV, or by 0.3 for an early metal's d and 0.7 for a metal's p."}, "notes": ["Our DFT code projects the states on free atoms' orbitals, made orthogonal by Löwdin's method, and our own script averages over energy, so counts and shares are approximate.", "A shell's centre is the mean energy of the middle 80% of its filled states, over all its element's atoms, and its marks are the means around their 10% and 90% points. Its count includes its share of the bonds, so a formally empty shell has one too.", "Energies are from the valence-band top, and states are counted down to −12 eV, or −17 for Po 6p. A shell may have gaps between its marks, so its centre is a mean and needn't be a level. Weight in a distant band can pull a mark far out, and the centre too.", "The shares of the highest filled and the lowest empty state are means over any states that are degenerate with them. Those within 0.3 eV can differ, since a flatter band nearby can outweigh that state.", "These states are calculated without spin–orbit coupling, which would split Au 5d and Po 6p, and could mix or swap the make-up of the band edges.", "The remaining notes are on the crystal's structure and ground state.", "Nearly all the compounds of Fr and Po from which the hull is built are copies of like elements' compounds, so a missing competing phase is likelier than usual.", "The ground state's two gaps alone don't show whether spin–orbit coupling has inverted the bands.", "Without spin–orbit coupling, the gap in r²SCAN+rVV10 of a compound of Pb, Bi or Po can be far wider than the real one, as it is in PbTe and Bi₂Te₃.", "With spin–orbit coupling a gap in r²SCAN+rVV10 is usually too narrow, unless the bands are inverted, so it needn't be nearer the real one than the gap without."], "caution": "Some of these results are doubtful; see the notes after them.", "values": {"filled_shells": {"Au 5d": {"electrons_per_atom": 9.7, "centre_eV": -3.59, "lower_mark_eV": -4.6, "upper_mark_eV": -2.5}, "Po 6p": {"electrons_per_atom": 4.7, "centre_eV": -1.79, "lower_mark_eV": -4.7, "upper_mark_eV": -0.6}}, "shares_within_0.3_eV_of_the_valence_band_top_percent": {"Po 6p": 72, "Au 5d": 19, "the rest": 9}, "shares_within_0.3_eV_of_the_conduction_band_bottom_percent": {"Po 6p": 9, "Au 5d": 1, "the rest": 90}, "shares_of_the_highest_filled_state_percent": {"Po 6p": 88, "Au 5d": 11, "the rest": 1}, "shares_of_the_lowest_empty_state_percent": {"Po 6p": 2, "Au 5d": 1, "the rest": 96}}, "structure": {"cell": {"a": 6.091, "b": 5.607, "c": 7.328}, "sites": [["Fr", "2e", 0.25, 0, 0.2695], ["Au", "2b", 0, 0.5, 0], ["Po", "2f", 0.25, 0.5, 0.6938]], "relaxed_in": "r²SCAN+rVV10", "starting_structure": "a guess, made by putting other elements into another crystal's structure, with its cell estimated from like compounds, by learned potentials and a fit to DFT's volumes"}, "ground_state": {"method": "r²SCAN+rVV10", "program": "our DFT code", "energy_above_hull_meV_per_atom": 0, "magnetic_order": "none"}, "notes_on_the_results": {"notes": ["The rest of the states lies in shells that aren't named, such as most elements' outer s, or in no orbital, as between the atoms. At the conduction-band bottom it is so large that the named shells are a poor description. Most metals' empty p shells aren't projected on, so their neighbours' counts and shares take in part of that weight."]}, "run_times": {"this_property": ["Our DFT code, r²SCAN+rVV10 single point with density of states (6 atoms, 80 k-points, 720-point k-mesh for the density of states): 34 s on 16 vCPUs (Intel Xeon)."]}}